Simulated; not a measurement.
{"pair": "Si–Os", "atomic_numbers": [14, 76], "series": ["Short-range repulsion between Si and another atom", "Short-range repulsion between Os and another atom"], "about": "The energy of two neutral atoms as they're pushed together, over that of the separate atoms in the same method. It sets how an ion scatters and slows in plasma etching, sputtering and implantation. Each value is that of the lowest electronic state found with the nuclei at rest. A real collision can be too fast to stay in that state, and can eject electrons, and in a solid the neighbours change the last few eV.", "method": "All-electron calculations in PySCF, spin-unrestricted, with scalar relativity (spin-free X2C), Gaussian nuclei, density fitting and no spin–orbit coupling. The basis is Dyall's uncontracted all-electron triple-zeta one, to which we added even-tempered diffuse functions, and d and f functions in its gaps. It has no counterpoise correction. Of the functionals, r²SCAN is the main one, and only ωB97M-V has a term for dispersion.", "search": "At each distance r²SCAN searched the spins and the numbers of filled σ, π, δ and φ orbitals, in the like double-zeta basis, with real orbitals and the symmetry C2v. It moved one electron at a time, tried the neighbouring distances' configurations and orbitals, and tried opposite spins on the two atoms. The other methods ranked up to twelve of its configurations within 2 eV of its lowest, in that basis. Its own lowest few and each of theirs were then run in the triple-zeta basis, where each method gives its lowest. They all start from r²SCAN's orbitals, so they can miss a state that it puts higher or lacks, as where Hartree–Fock would part the two spins further, or slide into another of the same symmetry. No solution's stability was tested, so one may be a saddle point, and too high. For each free atom, up to eight within 2 eV were run in every method. A d-block atom was also run from every high-spin filling of its s and d orbitals, and of their hybrids. Under about 100 eV, Hartree–Fock then made a like search of its own for the pair, and gives the lower of its two results. MP2 and CCSD(T) weren't run on that search's states.", "correlated_methods": "CCSD(T) is unrestricted MP2 in the triple-zeta basis, plus the difference between CCSD(T) and MP2 in the double-zeta one, without its highest empty orbitals. For the pair it's the lowest over the configurations that are lowest in r²SCAN, ωB97M-V or MP2. A run with an amplitude over 0.6 has broken down, and isn't counted, for the pair or for an atom. CCSD(T) also needs the same Hartree–Fock determinant in both bases. So under 100 eV it isn't given where a jump in the difference between their MP2 correlation energies suggests otherwise, as at about 0.2% of points. MP2 and CCSD(T) correlate the outer 32 of the 90 electrons, and are given only at distances where a gap still lies between those and the rest. In MP2 tests of four heavy pairs that freeze shallow shells, that raised the repulsion by up to 4% at 20 to 110 eV, and by up to 16% at a few eV.", "formulas": "ZBL, Kr–C and Molière aren't calculations of this pair. They're the general screened Coulomb formulas that simulators of sputtering and implantation use, with the last two on Firsov's screening length, as in SDTrimSP's manual (Mutzke et al., report IPP 2019-02).", "numerical_checks": "A sample of 89 pairs was searched again, about twice as widely. Atoms with open d shells are the hardest to search, and there is one such atom in 39 of those pairs, and two in 14. Of the sample's 1845 distances, the second search was over 0.05 eV lower at 5 (at worst by 0.08 eV, for Mg–La at 2.2 Å, or 4% of its energy of 2.11 eV), and the first at 4 (at worst by 0.12 eV, for Br–Zr at 2 Å, or 7.1% of its energy of -1.67 eV). At 24 test geometries of 12 pairs, a much finer grid, exact integrals on the same density, and dropping fewer nearly dependent functions each moved r²SCAN's repulsion by at most 0.004 eV, and at most 0.7%.", "lab_check": "This sort of pair hasn't been checked against measurements, which we have only for pairs of noble gases. Pairs of noble gases missed our check against 26 curves of 14 pairs, which were fitted to the scattering of fast beams between 1954 and 1974, and mostly come from one review (Leonas, Sov. Phys. Usp. 15, 266 (1973)). At the middles of those curves, from 0.4 to 78 eV, r²SCAN's closest approach is off by a mean 5.4% (the mark was 5%, the signed mean is +3.7% and the worst 13%), CCSD(T)'s by 5.4% and the ZBL formula's by 9.7%. In its changes between pairs, of a mean 0.61 Å, r²SCAN is off by 21% (the mark was a third), with the right sign in 219 of the 222 over 0.1 Å.", "doubts": ["All the methods lack spin–orbit coupling, which is strong in Os. In rough tests of six pairs with W, Pt, Pb or Bi (smeared r²SCAN without spin, in the double-zeta basis), it raised the repulsion by 8 to 48% at 2 to 5 eV, and moved it by up to 5% near 35 eV, and by at most 0.6% over 200 eV. So the last few eV are probably too low, and the free atom's spin needn't be the real one's."], "free_atoms_in_r²SCAN": {"Si": {"spin": 2, "highest_filled_level_eV": -4.9}, "Os": {"spin": 4, "highest_filled_level_eV": -5.02}}, "energies_eV": [{"distance_Å": 0.25, "r²SCAN": 9915.1, "LDA": 9899.5, "PBE0": 9911.7, "ωB97M-V": 9915.1, "Hartree–Fock": 9918.8, "MP2": 9922.1, "CCSD(T)": 9921.8, "ZBL": 10714.1, "Kr–C": 10032.2, "Molière": 10152.6}, {"distance_Å": 0.3, "r²SCAN": 6324.0, "LDA": 6311.2, "PBE0": 6321.9, "ωB97M-V": 6324.6, "Hartree–Fock": 6329.2, "MP2": 6331.6, "CCSD(T)": 6331.8, "ZBL": 6914.1, "Kr–C": 6473.6, "Molière": 6817.8}, {"distance_Å": 0.35, "r²SCAN": 4240.4, "LDA": 4229.1, "PBE0": 4238.8, "ωB97M-V": 4241.2, "Hartree–Fock": 4245.8, "ZBL": 4659.7, "Kr–C": 4353.0, "Molière": 4788.5}, {"distance_Å": 0.4, "r²SCAN": 2950.9, "LDA": 2940.2, "PBE0": 2949.4, "ωB97M-V": 2951.6, "Hartree–Fock": 2957.4, "ZBL": 3248.6, "Kr–C": 3021.2, "Molière": 3469.8}, {"distance_Å": 0.45, "r²SCAN": 2095.4, "LDA": 2086.3, "PBE0": 2094.2, "ωB97M-V": 2096.1, "Hartree–Fock": 2101.2, "ZBL": 2327.3, "Kr–C": 2151.1, "Molière": 2570.9}, {"distance_Å": 0.5, "r²SCAN": 1510.4, "LDA": 1502.6, "PBE0": 1509.4, "ωB97M-V": 1510.9, "Hartree–Fock": 1515.2, "ZBL": 1704.7, "Kr–C": 1564.4, "Molière": 1936.3}, {"distance_Å": 0.6, "r²SCAN": 829.5, "LDA": 823.5, "PBE0": 829.1, "ωB97M-V": 830.1, "Hartree–Fock": 833.7, "MP2": 831.7, "CCSD(T)": 832.3, "ZBL": 963.4, "Kr–C": 870.7, "Molière": 1137.2}, {"distance_Å": 0.7, "r²SCAN": 489.1, "LDA": 484.4, "PBE0": 489.1, "ωB97M-V": 490.0, "Hartree–Fock": 494.0, "MP2": 491.0, "CCSD(T)": 491.8, "ZBL": 573.8, "Kr–C": 510.8, "Molière": 689.5}, {"distance_Å": 0.8, "r²SCAN": 300.3, "LDA": 296.2, "PBE0": 300.4, "ωB97M-V": 301.2, "Hartree–Fock": 305.5, "MP2": 301.8, "CCSD(T)": 302.7, "ZBL": 355.2, "Kr–C": 311.5, "Molière": 427.3}, {"distance_Å": 0.9, "r²SCAN": 186.1, "LDA": 182.1, "PBE0": 186.2, "ωB97M-V": 186.7, "Hartree–Fock": 191.2, "MP2": 186.7, "CCSD(T)": 187.8, "ZBL": 226.7, "Kr–C": 195.6, "Molière": 269.2}, {"distance_Å": 1.0, "r²SCAN": 115.1, "LDA": 111.7, "PBE0": 115.2, "ωB97M-V": 115.7, "Hartree–Fock": 120.5, "MP2": 115.3, "CCSD(T)": 116.5, "ZBL": 148.3, "Kr–C": 125.5, "Molière": 171.7}, {"distance_Å": 1.1, "r²SCAN": 71.31, "LDA": 68.33, "PBE0": 71.5, "ωB97M-V": 71.82, "Hartree–Fock": 76.54, "MP2": 71.18, "CCSD(T)": 72.42, "ZBL": 99.11, "Kr–C": 81.83, "Molière": 110.6}, {"distance_Å": 1.2, "r²SCAN": 44.17, "LDA": 41.47, "PBE0": 44.39, "ωB97M-V": 44.6, "Hartree–Fock": 49.19, "MP2": 43.55, "CCSD(T)": 44.99, "ZBL": 67.5, "Kr–C": 54.05, "Molière": 71.89}, {"distance_Å": 1.3, "r²SCAN": 27.16, "LDA": 24.73, "PBE0": 27.37, "ωB97M-V": 27.45, "Hartree–Fock": 31.55, "MP2": 26.91, "CCSD(T)": 27.99, "ZBL": 46.77, "Kr–C": 36.05, "Molière": 47.04}, {"distance_Å": 1.4, "r²SCAN": 15.49, "LDA": 13.59, "PBE0": 15.75, "ωB97M-V": 15.97, "Hartree–Fock": 19.66, "MP2": 15.34, "CCSD(T)": 16.34, "ZBL": 32.91, "Kr–C": 24.24, "Molière": 30.96}, {"distance_Å": 1.5, "r²SCAN": 7.811, "LDA": 6.075, "PBE0": 8.056, "ωB97M-V": 8.294, "Hartree–Fock": 11.91, "MP2": 7.593, "CCSD(T)": 8.6, "ZBL": 23.5, "Kr–C": 16.4, "Molière": 20.48}, {"distance_Å": 1.6, "r²SCAN": 2.773, "LDA": 1.153, "PBE0": 3.039, "ωB97M-V": 3.302, "Hartree–Fock": 6.922, "MP2": 2.527, "CCSD(T)": 3.513, "ZBL": 17.0, "Kr–C": 11.16, "Molière": 13.61}, {"distance_Å": 1.8, "r²SCAN": -2.563, "LDA": -4.186, "PBE0": -2.319, "ωB97M-V": -1.803, "Hartree–Fock": 1.379, "MP2": -2.771, "CCSD(T)": -2.198, "ZBL": 9.214, "Kr–C": 5.232, "Molière": 6.079}, {"distance_Å": 2.0, "r²SCAN": -4.36, "LDA": -5.93, "PBE0": -4.122, "ωB97M-V": -3.888, "Hartree–Fock": -0.773, "MP2": -4.454, "CCSD(T)": -4.001, "ZBL": 5.194, "Kr–C": 2.486, "Molière": 2.749}], "closest_approach": {"about": "The turning point of a head-on collision with that energy in the centre-of-mass frame, by interpolating each method's energies.", "values": [{"energy_eV": 1, "distance_Å": {"r²SCAN": 1.648, "LDA": 1.604, "PBE0": 1.656, "ωB97M-V": 1.669, "Hartree–Fock": 1.823, "MP2": 1.641, "CCSD(T)": 1.666, "ZBL": 2.637, "Kr–C": 2.249, "Molière": 2.258}, "formulas'_errors_in_%_of_r²SCAN's_distance": {"ZBL": 60.0, "Kr–C": 36.4, "Molière": 37.0}, "of_the_methods_but_Hartree–Fock": {"spread_in_%_of_r²SCAN's_distance": 4.0, "against_ZBL": "all stop the atoms closer together"}}, {"energy_eV": 3, "distance_Å": {"r²SCAN": 1.594, "LDA": 1.557, "PBE0": 1.601, "ωB97M-V": 1.608, "Hartree–Fock": 1.721, "MP2": 1.588, "CCSD(T)": 1.613, "ZBL": 2.203, "Kr–C": 1.949, "Molière": 1.978}, "formulas'_errors_in_%_of_r²SCAN's_distance": {"ZBL": 38.2, "Kr–C": 22.3, "Molière": 24.1}, "of_the_methods_but_Hartree–Fock": {"spread_in_%_of_r²SCAN's_distance": 3.5, "against_ZBL": "all stop the atoms closer together"}}, {"energy_eV": 10, "distance_Å": {"r²SCAN": 1.467, "LDA": 1.443, "PBE0": 1.47, "ωB97M-V": 1.474, "Hartree–Fock": 1.534, "MP2": 1.464, "CCSD(T)": 1.479, "ZBL": 1.772, "Kr–C": 1.629, "Molière": 1.676}, "formulas'_errors_in_%_of_r²SCAN's_distance": {"ZBL": 20.8, "Kr–C": 11.0, "Molière": 14.3}, "of_the_methods_but_Hartree–Fock": {"spread_in_%_of_r²SCAN's_distance": 2.4, "against_ZBL": "all stop the atoms closer together"}}, {"energy_eV": 30, "distance_Å": {"r²SCAN": 1.28, "LDA": 1.264, "PBE0": 1.282, "ωB97M-V": 1.282, "Hartree–Fock": 1.311, "MP2": 1.278, "CCSD(T)": 1.286, "ZBL": 1.427, "Kr–C": 1.346, "Molière": 1.408}, "formulas'_errors_in_%_of_r²SCAN's_distance": {"ZBL": 11.5, "Kr–C": 5.1, "Molière": 9.9}, "of_the_methods_but_Hartree–Fock": {"spread_in_%_of_r²SCAN's_distance": 1.7, "against_ZBL": "all stop the atoms closer together"}}, {"energy_eV": 100, "distance_Å": {"r²SCAN": 1.029, "LDA": 1.023, "PBE0": 1.03, "ωB97M-V": 1.031, "Hartree–Fock": 1.041, "MP2": 1.03, "CCSD(T)": 1.032, "ZBL": 1.098, "Kr–C": 1.053, "Molière": 1.123}, "formulas'_errors_in_%_of_r²SCAN's_distance": {"ZBL": 6.6, "Kr–C": 2.3, "Molière": 9.1}, "of_the_methods_but_Hartree–Fock": {"spread_in_%_of_r²SCAN's_distance": 0.9, "against_ZBL": "all stop the atoms closer together"}}, {"energy_eV": 300, "distance_Å": {"r²SCAN": 0.8, "LDA": 0.797, "PBE0": 0.8, "ωB97M-V": 0.801, "Hartree–Fock": 0.804, "MP2": 0.801, "CCSD(T)": 0.802, "ZBL": 0.837, "Kr–C": 0.808, "Molière": 0.876}, "formulas'_errors_in_%_of_r²SCAN's_distance": {"ZBL": 4.6, "Kr–C": 1.0, "Molière": 9.5}, "of_the_methods_but_Hartree–Fock": {"spread_in_%_of_r²SCAN's_distance": 0.6, "against_ZBL": "all stop the atoms closer together"}}, {"energy_eV": 1000, "distance_Å": {"r²SCAN": 0.567, "LDA": 0.566, "PBE0": 0.567, "ωB97M-V": 0.567, "Hartree–Fock": 0.568, "ZBL": 0.593, "Kr–C": 0.575, "Molière": 0.625}, "formulas'_errors_in_%_of_r²SCAN's_distance": {"ZBL": 4.5, "Kr–C": 1.4, "Molière": 10.2}, "of_the_methods_but_Hartree–Fock": {"spread_in_%_of_r²SCAN's_distance": 0.2, "against_ZBL": "all stop the atoms closer together"}}, {"energy_eV": 3000, "distance_Å": {"r²SCAN": 0.3977, "LDA": 0.3971, "PBE0": 0.3976, "ωB97M-V": 0.3977, "Hartree–Fock": 0.398, "ZBL": 0.4116, "Kr–C": 0.401, "Molière": 0.4239}, "formulas'_errors_in_%_of_r²SCAN's_distance": {"ZBL": 3.5, "Kr–C": 0.8, "Molière": 6.6}, "of_the_methods_but_Hartree–Fock": {"spread_in_%_of_r²SCAN's_distance": 0.1, "against_ZBL": "all stop the atoms closer together"}}]}, "momentum_transfer_cross_section": {"about": "The classical scattering integral of 1 − cos θ over the impact area, at that energy in the centre-of-mass frame, by our own quadrature. A calculated curve counts only where it's positive, so the pair's attraction is left out. The nuclear stopping is the energy that the moving atom loses to one at rest, integrated over the impact area, and so is that area times half its loss in a head-on collision. It's for the elements' mean masses, and leaves out electronic stopping.", "values": [{"energy_eV": 100, "area_Å²": {"r²SCAN": 3.87, "LDA": 3.81, "PBE0": 3.87, "ωB97M-V": 3.88, "Hartree–Fock": 3.97, "MP2": 3.86, "CCSD(T)": 3.89, "ZBL": 4.44, "Kr–C": 4.06, "Molière": 4.55}, "formulas'_errors_in_%_of_r²SCAN's_area": {"ZBL": 14.7, "Kr–C": 4.8, "Molière": 17.7}, "nuclear_stopping": {"Si on Os": {"energy_in_the_laboratory_eV": 115, "eV_Å²": {"r²SCAN": 99.6, "ZBL": 114.0}}, "Os on Si": {"energy_in_the_laboratory_eV": 777, "eV_Å²": {"r²SCAN": 674.0, "ZBL": 774.0}}}}, {"energy_eV": 300, "area_Å²": {"r²SCAN": 2.42, "LDA": 2.4, "PBE0": 2.42, "ωB97M-V": 2.43, "Hartree–Fock": 2.45, "MP2": 2.43, "CCSD(T)": 2.43, "ZBL": 2.65, "Kr–C": 2.47, "Molière": 2.87}, "formulas'_errors_in_%_of_r²SCAN's_area": {"ZBL": 9.3, "Kr–C": 1.7, "Molière": 18.3}, "nuclear_stopping": {"Si on Os": {"energy_in_the_laboratory_eV": 344, "eV_Å²": {"r²SCAN": 187.0, "ZBL": 205.0}}, "Os on Si": {"energy_in_the_laboratory_eV": 2332, "eV_Å²": {"r²SCAN": 1270.0, "ZBL": 1390.0}}}}, {"energy_eV": 1000, "area_Å²": {"r²SCAN": 1.28, "LDA": 1.27, "PBE0": 1.27, "ωB97M-V": 1.28, "Hartree–Fock": 1.28, "ZBL": 1.39, "Kr–C": 1.3, "Molière": 1.55}, "formulas'_errors_in_%_of_r²SCAN's_area": {"ZBL": 8.8, "Kr–C": 2.1, "Molière": 21.2}, "nuclear_stopping": {"Si on Os": {"energy_in_the_laboratory_eV": 1148, "eV_Å²": {"r²SCAN": 328.0, "ZBL": 357.0}}, "Os on Si": {"energy_in_the_laboratory_eV": 7773, "eV_Å²": {"r²SCAN": 2220.0, "ZBL": 2420.0}}}}, {"energy_eV": 3000, "area_Å²": {"r²SCAN": 0.649, "LDA": 0.647, "PBE0": 0.649, "ωB97M-V": 0.649, "Hartree–Fock": 0.65, "ZBL": 0.699, "Kr–C": 0.661, "Molière": 0.764}, "formulas'_errors_in_%_of_r²SCAN's_area": {"ZBL": 7.7, "Kr–C": 1.9, "Molière": 17.7}, "nuclear_stopping": {"Si on Os": {"energy_in_the_laboratory_eV": 3443, "eV_Å²": {"r²SCAN": 501.0, "ZBL": 539.0}}, "Os on Si": {"energy_in_the_laboratory_eV": 23320, "eV_Å²": {"r²SCAN": 3390.0, "ZBL": 3650.0}}}}]}, "electronic_states": {"about": "In r²SCAN. The screening is the energy as a share of the bare nuclei's repulsion. The spin is the excess of electrons with one spin over those with the other, or 2S. Where S² is well over S(S + 1), the determinant mixes several spin states, and its spin needn't be the true ground state's. Other methods' spins are given where their lowest configuration's differs. A dipole is positive if the second atom's end is. The next configuration's energy is over the lowest's, and is given only where one that was run lies within 1 eV. It has to differ in its numbers of σ, π, δ or φ electrons, or of doubly filled orbitals.", "values": [{"distance_Å": 0.25, "screening": 0.162, "electrons": "34 σ, 36 π, 16 δ, 4 φ", "spin": 0, "S²": 0.0, "highest_filled_level_eV": -4.32, "dipole_D": -0.77, "starts_tried": 7}, {"distance_Å": 0.3, "screening": 0.124, "electrons": "33 σ, 37 π, 16 δ, 4 φ", "spin": 2, "S²": 2.01, "highest_filled_level_eV": -3.2, "dipole_D": -2.6, "next_configuration_eV": 0.47, "starts_tried": 12}, {"distance_Å": 0.35, "screening": 0.0969, "electrons": "32 σ, 38 π, 16 δ, 4 φ", "spin": 2, "S²": 2.01, "highest_filled_level_eV": -4.09, "dipole_D": -2.54, "next_configuration_eV": 0.53, "starts_tried": 11}, {"distance_Å": 0.4, "screening": 0.077, "electrons": "34 σ, 36 π, 16 δ, 4 φ", "spin": 0, "S²": 0.0, "highest_filled_level_eV": -3.57, "dipole_D": -1.02, "spin_in_other_methods": {"Hartree–Fock": 2}, "next_configuration_eV": 0.31, "starts_tried": 13}, {"distance_Å": 0.45, "screening": 0.0615, "electrons": "34 σ, 36 π, 16 δ, 4 φ", "spin": 0, "S²": 0.0, "highest_filled_level_eV": -5.21, "dipole_D": -0.08, "starts_tried": 8}, {"distance_Å": 0.5, "screening": 0.0493, "electrons": "34 σ, 36 π, 16 δ, 4 φ", "spin": 0, "S²": 0.0, "highest_filled_level_eV": -5.02, "dipole_D": 0.03, "starts_tried": 8}, {"distance_Å": 0.6, "screening": 0.0325, "electrons": "33 σ, 37 π, 16 δ, 4 φ", "spin": 2, "S²": 2.01, "highest_filled_level_eV": -4.52, "dipole_D": 0.75, "spin_in_other_methods": {"LDA": 0, "PBE0": 0, "ωB97M-V": 0, "MP2": 0, "CCSD(T)": 0}, "next_configuration_eV": 0.07, "starts_tried": 11}, {"distance_Å": 0.7, "screening": 0.0223, "electrons": "33 σ, 37 π, 16 δ, 4 φ", "spin": 2, "S²": 2.01, "highest_filled_level_eV": -4.78, "dipole_D": 0.61, "next_configuration_eV": 0.49, "starts_tried": 11}, {"distance_Å": 0.8, "screening": 0.0157, "electrons": "33 σ, 37 π, 16 δ, 4 φ", "spin": 2, "S²": 2.01, "highest_filled_level_eV": -4.48, "dipole_D": 0.89, "spin_in_other_methods": {"LDA": 0}, "next_configuration_eV": 0.47, "starts_tried": 11}, {"distance_Å": 0.9, "screening": 0.0109, "electrons": "34 σ, 36 π, 16 δ, 4 φ", "spin": 0, "S²": 0.0, "highest_filled_level_eV": -4.36, "dipole_D": 1.03, "spin_in_other_methods": {"Hartree–Fock": 2}, "next_configuration_eV": 0.15, "starts_tried": 11}, {"distance_Å": 1.0, "screening": 0.00751, "electrons": "34 σ, 36 π, 16 δ, 4 φ", "spin": 0, "S²": 0.0, "highest_filled_level_eV": -4.37, "dipole_D": 2.03, "spin_in_other_methods": {"Hartree–Fock": 2}, "next_configuration_eV": 0.8, "starts_tried": 8}, {"distance_Å": 1.1, "screening": 0.00512, "electrons": "34 σ, 36 π, 16 δ, 4 φ", "spin": 0, "S²": 0.0, "highest_filled_level_eV": -4.41, "dipole_D": 2.53, "starts_tried": 14}, {"distance_Å": 1.2, "screening": 0.00346, "electrons": "34 σ, 36 π, 16 δ, 4 φ", "spin": 0, "S²": 0.0, "highest_filled_level_eV": -4.54, "dipole_D": 1.64, "next_configuration_eV": 0.69, "starts_tried": 37}, {"distance_Å": 1.3, "screening": 0.0023, "electrons": "34 σ, 36 π, 16 δ, 4 φ", "spin": 0, "S²": 0.35, "highest_filled_level_eV": -3.87, "dipole_D": 0.15, "spin_in_other_methods": {"Hartree–Fock": 2}, "next_configuration_eV": 0.0, "starts_tried": 38}, {"distance_Å": 1.4, "screening": 0.00142, "electrons": "35 σ, 36 π, 15 δ, 4 φ", "spin": 2, "S²": 2.02, "highest_filled_level_eV": -4.78, "dipole_D": -0.8, "next_configuration_eV": 0.91, "starts_tried": 37}, {"distance_Å": 1.5, "screening": 0.000765, "electrons": "35 σ, 36 π, 15 δ, 4 φ", "spin": 2, "S²": 2.02, "highest_filled_level_eV": -4.54, "dipole_D": -0.25, "next_configuration_eV": 0.72, "starts_tried": 36}, {"distance_Å": 1.6, "screening": 0.00029, "electrons": "35 σ, 36 π, 15 δ, 4 φ", "spin": 2, "S²": 2.02, "highest_filled_level_eV": -4.41, "dipole_D": 0.32, "next_configuration_eV": 0.31, "starts_tried": 38}, {"distance_Å": 1.8, "screening": -0.000301, "electrons": "35 σ, 36 π, 15 δ, 4 φ", "spin": 2, "S²": 2.03, "highest_filled_level_eV": -4.73, "dipole_D": 0.8, "spin_in_other_methods": {"MP2": 0}, "next_configuration_eV": 0.26, "starts_tried": 41}, {"distance_Å": 2.0, "screening": -0.000569, "electrons": "36 σ, 36 π, 14 δ, 4 φ", "spin": 2, "S²": 2.07, "highest_filled_level_eV": -4.74, "dipole_D": 0.84, "spin_in_other_methods": {"MP2": 0}, "next_configuration_eV": 0.14, "starts_tried": 39}]}, "convergence_with_the_basis": [{"distance_Å": 0.4, "r²SCAN_eV": {"double_zeta": 2979.4, "triple_zeta": 2950.9, "quadruple_zeta": 2947.0}, "triple_over_quadruple_in_%": 0.1}, {"distance_Å": 0.8, "r²SCAN_eV": {"double_zeta": 304.7, "triple_zeta": 300.3, "quadruple_zeta": 299.5}, "triple_over_quadruple_in_%": 0.3}, {"distance_Å": 1.3, "r²SCAN_eV": {"double_zeta": 27.68, "triple_zeta": 27.16, "quadruple_zeta": 27.02}, "triple_over_quadruple_in_%": 0.5}, {"distance_Å": 1.6, "r²SCAN_eV": {"double_zeta": 2.962, "triple_zeta": 2.773, "quadruple_zeta": 2.732}, "triple_over_quadruple_in_%": 1.5}], "against_VASP": {"about": "How close VASP's PAW files can come. These are other runs than those above: r²SCAN without spin and with Fermi smearing of 0.3 eV, for the pair and its atoms, so that both codes treat spin and occupations alike. The values are free energies. VASP had its PBE-made files, a cubic box of 11 Å and the stated cutoff. Its error is against PySCF with all electrons, and includes those of its frozen cores, its overlapping spheres, its cutoff and its box, and that of PySCF's basis. The box's reached 3.5% in tests with Cs, at 3 eV. VASP's error is given as a percentage only where the all-electron repulsion is over 3 eV. A null is a run that didn't converge or finish, as VASP's may not where its spheres overlap far.", "values": [{"distance_Å": 0.9, "all_electrons_eV": 184.0, "VASP_eV": {"Si and Os at 400 eV": 75.02, "Si and Os_pv at 400 eV": 90.7, "Si_sv_GW and Os_sv_GW at 900 eV": 214.8}, "error_in_%": {"Si and Os at 400 eV": -59.2, "Si and Os_pv at 400 eV": -50.7, "Si_sv_GW and Os_sv_GW at 900 eV": 16.7}}, {"distance_Å": 1.0, "all_electrons_eV": 113.2, "VASP_eV": {"Si and Os at 400 eV": 53.71, "Si and Os_pv at 400 eV": 63.71, "Si_sv_GW and Os_sv_GW at 900 eV": 126.2}, "error_in_%": {"Si and Os at 400 eV": -52.5, "Si and Os_pv at 400 eV": -43.7, "Si_sv_GW and Os_sv_GW at 900 eV": 11.5}}, {"distance_Å": 1.1, "all_electrons_eV": 69.4, "VASP_eV": {"Si and Os at 400 eV": 38.26, "Si and Os_pv at 400 eV": 44.86, "Si_sv_GW and Os_sv_GW at 900 eV": 74.26}, "error_in_%": {"Si and Os at 400 eV": -44.9, "Si and Os_pv at 400 eV": -35.4, "Si_sv_GW and Os_sv_GW at 900 eV": 7.0}}, {"distance_Å": 1.2, "all_electrons_eV": 42.2, "VASP_eV": {"Si and Os at 400 eV": 26.72, "Si and Os_pv at 400 eV": 30.99, "Si_sv_GW and Os_sv_GW at 900 eV": 44.14}, "error_in_%": {"Si and Os at 400 eV": -36.7, "Si and Os_pv at 400 eV": -26.6, "Si_sv_GW and Os_sv_GW at 900 eV": 4.6}}, {"distance_Å": 1.3, "all_electrons_eV": 24.94, "VASP_eV": {"Si and Os at 400 eV": 17.82, "Si and Os_pv at 400 eV": 20.44, "Si_sv_GW and Os_sv_GW at 900 eV": 26.05}, "error_in_%": {"Si and Os at 400 eV": -28.5, "Si and Os_pv at 400 eV": -18.1, "Si_sv_GW and Os_sv_GW at 900 eV": 4.4}}, {"distance_Å": 1.4, "all_electrons_eV": 13.61, "VASP_eV": {"Si and Os at 400 eV": 10.71, "Si and Os_pv at 400 eV": 12.21, "Si_sv_GW and Os_sv_GW at 900 eV": 14.36}, "error_in_%": {"Si and Os at 400 eV": -21.3, "Si and Os_pv at 400 eV": -10.3, "Si_sv_GW and Os_sv_GW at 900 eV": 5.5}}, {"distance_Å": 1.5, "all_electrons_eV": 6.026, "VASP_eV": {"Si and Os at 400 eV": 5.029, "Si and Os_pv at 400 eV": 5.83, "Si_sv_GW and Os_sv_GW at 900 eV": 6.465}, "error_in_%": {"Si and Os at 400 eV": -16.5, "Si and Os_pv at 400 eV": -3.3, "Si_sv_GW and Os_sv_GW at 900 eV": 7.3}}, {"distance_Å": 1.6, "all_electrons_eV": 1.009, "VASP_eV": {"Si and Os at 400 eV": 0.742, "Si and Os_pv at 400 eV": 1.136, "Si_sv_GW and Os_sv_GW at 900 eV": 1.206}}, {"distance_Å": 1.8, "all_electrons_eV": -4.195, "VASP_eV": {"Si and Os at 400 eV": -4.17, "Si and Os_pv at 400 eV": -4.103, "Si_sv_GW and Os_sv_GW at 900 eV": -4.178}}, {"distance_Å": 2.0, "all_electrons_eV": -5.851, "VASP_eV": {"Si and Os at 400 eV": -5.829, "Si and Os_pv at 400 eV": -5.824, "Si_sv_GW and Os_sv_GW at 900 eV": -5.854}}, {"distance_Å": 2.2, "all_electrons_eV": -5.874, "VASP_eV": {"Si and Os at 400 eV": -5.86, "Si and Os_pv at 400 eV": -5.864, "Si_sv_GW and Os_sv_GW at 900 eV": -5.877}}]}, "run_times": ["a free atom's levels in PySCF, in r²SCAN and then Hartree–Fock, to choose its frozen core, 2 runs (1 atoms): 2 to 20 s each on 16 vCPUs (AMD EPYC).", "all-electron runs of a free atom in PySCF: a search of its configurations in r²SCAN, and then LDA, PBE0, ωB97M-V, Hartree–Fock, MP2 and CCSD(T), 2 runs (1 atoms): 9 to 362 s each on 16 vCPUs (AMD EPYC).", "all-electron runs of the pair at each distance in PySCF: a search of its configurations in r²SCAN, and then LDA, PBE0, ωB97M-V, Hartree–Fock, MP2 and CCSD(T) (2 atoms): 5,974 s on 32 vCPUs (AMD EPYC).", "a search of the pair's configurations, in all-electron Hartree–Fock in PySCF (2 atoms): 2,133 s on 16 vCPUs (AMD EPYC).", "all-electron runs of a free atom in PySCF, from each high-spin filling of its s and d orbitals: r²SCAN, LDA, PBE0, ωB97M-V, Hartree–Fock, MP2 and CCSD(T) (1 atoms): 756 s on 16 vCPUs (AMD EPYC).", "all-electron r²SCAN single points without spin in PySCF, of the pair and its atoms (2 atoms): 150 s on 16 vCPUs (AMD EPYC)."]}